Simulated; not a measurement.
{"formula": "EuGa2Te4", "space_group": "Cccm", "property": "magnetic moments under pressure", "method": {"name": "r²SCAN+rVV10, from cells of slightly less and more volume with the shape and atoms relaxed, at 0 K", "program": "dft", "known_error": "In our tests of r²SCAN on three strongly magnetic metals, the net moment's fall with pressure was within 12% of the measured one in two of them, but three times too small in YFe₂, and in 29 crystals whose d ln m/d ln V was 1 or more, another meta-GGA found no magnetic order in half, and typically differed by a factor of two in the rest."}, "notes": ["The values leave out spin–orbit coupling.", "The remaining notes are on the crystal's structure and ground state.", "r²SCAN can make the volume of a compound of divalent Eu 5% too small."], "caution": "The crystal's structure or ground state is in some doubt; see the notes after the results.", "values": {"log_moment_slope_with_log_volume": 0.03, "hydrostatic_bulk_modulus_GPa": 29.6}, "structure": {"cell": {"a": 6.726, "b": 11.493, "c": 11.546}, "sites": [["Eu", "4a", 0, 0, 0.25], ["Ga", "8l", 0.0014, 0.2591, 0], ["Te", "8k", 0.25, 0.25, 0.1768], ["Te", "8l", 0.2359, 0.9264, 0]], "relaxed_in": "r²SCAN+rVV10", "starting_structure": "a calculated one from the Materials Project"}, "ground_state": {"method": "r²SCAN+rVV10", "program": "dft", "energy_above_hull_meV_per_atom": 0, "magnetic_order": "antiferromagnetic", "kind_of_order_is_decided_in_this_method": false}, "notes_on_the_results": {"notes": ["With 2% less and more volume (steps of 0.02 in ln V), and the shape and atoms relaxed, in the same magnetic order, the pressure changes by +0.62 and −0.56 GPa, which is a bulk modulus of 29.6 GPa. Each 1% of volume changes a by 0.22%, b by 0.39% and c by 0.39%.", "The integral of the spin density's size, which is 1.02 μB per atom, changes by −0.05% when squeezed and by +0.07% when stretched, so d ln m/d ln V is 0.03.", "The remaining notes are on the crystal's structure and ground state.", "Learned potentials relaxed some other structures of this formula and put them higher, and DFT didn't calculate them, so one may still be lower.", "The magnetic order is undecided, since the lowest states are too close to rank with confidence.", "r²SCAN puts europium's filled 4f states too high, which often closes a gap. In that functional the crystal's electrons nearly fill whole bands, so the real one may well be a semiconductor.", "Spin–orbit coupling takes the ground state's density of states at the Fermi level from 0.23 to 0.00 per eV per atom.", "r²SCAN+rVV10 can choose the wrong magnetic order in a metal."]}, "run_times": {"this_property": ["r²SCAN+rVV10 relaxation in a fixed cell, 6 runs (28 atoms, 90 k-points, spin-polarised): from 57 s (1 step) to 2.6 min (4 steps) on 16 vCPUs (AMD EPYC), summing to 11 min."]}}